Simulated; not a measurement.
{"step": "O–H → H on another O, sought towards the channel's middle, in a cell of charge +1", "site": "one of the stack's own O atoms", "place": "0.2 Å into the amorphous InGaZnO₄ from interface 1, amorphous InGaZnO₄ under amorphous Al₂O₃", "stack": "amorphous Al₂O₃ on amorphous InGaZnO₄", "series": ["a proton's hop in amorphous InGaZnO₄, towards the channel's middle, in a stack of amorphous Al₂O₃ on amorphous InGaZnO₄, by its depth at interface 1, amorphous InGaZnO₄ under amorphous Al₂O₃"], "model": "The clean cell has 270 atoms and is 11.0 × 11.0 Å in the plane. It repeats 14 Å of amorphous InGaZnO₄ and 11 Å of amorphous Al₂O₃, with no vacuum. The periodic stack has 14 Å of amorphous InGaZnO₄ and 11 Å of amorphous Al₂O₃, with two abrupt interfaces and no hydrogen. Both glasses were melted and quenched together, with walls to keep their cations from mixing, on the learned potential NEP89, and then annealed on the learned potential PET-MAD, while a restraint kept the layers from polarising along the normal. This one was chosen from 8 that r²SCAN relaxed, by their energies, gaps, built-in fields and odd coordinations. r²SCAN aged it by keeping whichever of 630 local disturbances lowered it, and relaxed its atoms and its period at a fixed area. The disorder of so small a cell leaves a built-in field of about 0.4 V/nm in the amorphous InGaZnO₄, in r²SCAN. It is one model of many possible local structures.", "method": "Plane-wave PAW DFT in our DFT code, with waves that fade out about a cutoff of 510 eV and end at 561, the one k-point (¼, ¼, ¼) and 0.01 eV of Gaussian smearing. A model of springs sketched routes for this step, with its possible partners and the sides from which they meet. A learned potential followed those, and proposed 2 routes. The meta-GGA r²SCAN took a single point at each one's top, and relaxed the ends of each, with all atoms free in a fixed lattice. It ran a climbing-image nudged elastic band of five inner images on 1 of them. The screened hybrid HSE06 then relaxed that route's ends and band again. The values in the double range-separated hybrid HISS are single points on HSE06's structures. A charge's periodic images are removed by this study's own solution of Komsa and Pasquarello's model for layered dielectrics. A band edge is the bulk's in the same functional, lined up by the potential in its layer. Every functional's start, top and end were solved with a search for lower electronic states. This is one step at one site of one model, and another mechanism can be lower. The energies have no vibrations, tunnelling or temperature.", "known_errors": "Against 10 measured activation energies of H₂'s reaction with dangling bonds and of the H's loss, with zero-point terms, HSE06 was 0.35 eV off on average (16% of their size). That missed our marks, but beat predicting no change between like cases. The others' mean misses were: HISS 0.36 eV (17%), r²SCAN 0.39 eV (18%). At the Si and Ge of a channel, its barriers counted from H₂ in the gas were on average 0.33 eV too low (21%), and its energies to free an H atom 0.48 eV too high (18%). Some of the measured barriers count from H₂ dissolved in the oxide, which could move that first error by 0.1 eV (6%) either way. Those are all in Si, SiGe, SiC or SiO₂, and no other material's, passivant's or step's energy was checked. In 162 cases drawn at random, a wider search from another seed found a top over 0.1 eV lower in r²SCAN for 11, by up to 1.05 eV (65% of its barrier). In 124 cases, VASP's r²SCAN barrier on the same structures differed by 0.01 eV on average (0.9%).", "notes": ["The two paths differ in whether Ga3–O266, O82–Al176 and O82–Al149 change, so some of the functionals' spread may come from that."], "conventions": "The reaction energy is the end's less the start's. Each is this route's own local minimum, with the reactants or the products side by side, and their lowest form can lie well under it. Atoms keep their numbers in the clean stack, but for added ones and the site's own H, which follow those, and z runs across the layers. Each near atom is given in one periodic image, so a bond may cross the cell's edge. An IAO charge is an atom's charge in our DFT code's intrinsic atomic orbitals. This thin cell's gap is wider than the bulk's, so it can hold a carrier on atoms that it would leave in a thick layer.", "bonds_in_HSE06": {"broken": ["Ga3–O266", "Ga12–O268", "Zn47–O266", "O82–Al176", "O216–H271"], "formed": ["O82–Al149", "O266–H271"]}, "barrier_eV": {"HSE06": 0.11, "HISS": 0.13, "r²SCAN": 0.11}, "reverse_barrier_eV": {"HSE06": 0.34, "HISS": 0.39, "r²SCAN": 0.32}, "reaction_energy_eV": {"HSE06": -0.22, "HISS": -0.26, "r²SCAN": -0.21}, "agreement_of_the_functionals": {"spread_of_the_barrier": "0.02 eV, or 18% of HSE06's barrier", "all_give_the_reaction_energy_one_sign": true}, "paths": {"HSE06": {"distance_along_it_angstrom": [0.0, 0.4, 0.79, 1.07, 1.35, 1.67, 1.95], "uncorrected_energy_eV": [0.0, 0.02, 0.11, -0.06, -0.17, -0.2, -0.21], "lengths_angstrom": {"Ga3–O266": [2.06, 2.08, 2.26, 2.37, 2.41, 2.44, 2.43], "Ga12–O268": [2.23, 2.35, 2.45, 2.47, 2.55, 2.64, 2.65], "Zn47–O266": [2.23, 2.45, 2.55, 2.57, 2.68, 2.71, 2.7], "O82–Al149": [2.51, 2.55, 2.56, 2.55, 2.53, 2.37, 2.19], "O82–Al176": [2.27, 2.26, 2.25, 2.27, 2.28, 2.42, 2.58], "O216–H271": [0.98, 1.0, 1.15, 1.45, 1.64, 1.7, 1.75], "O266–H271": [1.81, 1.64, 1.29, 1.04, 0.99, 0.98, 0.98]}}, "r²SCAN": {"distance_along_it_angstrom": [0.0, 0.29, 0.59, 0.89, 1.23, 1.55, 1.86], "uncorrected_energy_eV": [0.0, 0.01, 0.04, 0.11, -0.1, -0.18, -0.2], "lengths_angstrom": {"Ga12–O268": [2.19, 2.25, 2.34, 2.4, 2.43, 2.53, 2.62], "Zn47–O266": [2.19, 2.32, 2.52, 2.57, 2.63, 2.73, 2.75], "O216–H271": [0.99, 0.99, 1.02, 1.16, 1.52, 1.69, 1.77], "O266–H271": [1.83, 1.72, 1.59, 1.3, 1.02, 0.99, 0.99]}}}, "hydrogen's_vibrations_in_r²SCAN": {"moving_atoms_with_all_others_held": ["H271"], "harmonic_modes_per_cm": {"start": [873, 951, 3276], "top": ["313i", 1333, 1457], "end": [872, 1055, 3193]}, "zero_point_energy_to_add_eV": {"barrier": {"H": -0.143, "D": -0.101}, "reverse_barrier": {"H": -0.144, "D": -0.102}, "reaction_energy": {"H": 0.001, "D": 0.001}}}, "rates": {"about": "Estimates as (kT/h) exp(−barrier/kT), with any zero-point term above, and with no entropy or tunnelling. They are for atoms that already lie as at that end, so the supply of a reactant isn't in them. A barrier under 0.15 eV has none, nor has a path with no top between its ends, or an end that is held or that lies over a dip. The isotope ratio is from the harmonic partition functions of the modes above. An error of 0.1 eV is a factor of 18 at 125 °C, and of 6 at 400 °C.", "reverse at 125 °C": {"log10_per_second": {"HSE06": 10.4, "HISS": 9.8, "r²SCAN": 10.7}, "spread_in_decades": 0.9, "rate_over_that_with_D_for_every_moving_H": 3.7}, "reverse at 400 °C": {"log10_per_second": {"HSE06": 11.7, "HISS": 11.3, "r²SCAN": 11.8}, "spread_in_decades": 0.5, "rate_over_that_with_D_for_every_moving_H": 2.3}}, "electrons_in_HSE06": {"gap of amorphous InGaZnO₄, eV": 2.62, "start": {"iao_charges": {"H271": 0.38, "O216": -0.81, "O266": -1.01}}, "top": {"iao_charges": {"H271": 0.35, "O216": -0.86, "O266": -0.94}}, "end": {"iao_charges": {"H271": 0.36, "O216": -0.95, "O266": -0.88}}}, "ends_in_HSE06": {"start": [{"atom": "H271", "bonds_angstrom": {"O216": 0.981}}, {"atom": "O216", "bonds_angstrom": {"H271": 0.981, "Ga11": 1.89, "Zn47": 2.202, "Al179": 2.206}, "bond_angles_degrees": [77.8, 89.2, 89.3, 113.5, 131.5, 139.1]}, {"atom": "O266", "bonds_angstrom": {"Ga6": 1.934, "Ga3": 2.058, "Zn59": 2.133, "Zn47": 2.235}, "bond_angles_degrees": [82.2, 89.3, 103.8, 114.7, 115.4, 137.1]}], "end": [{"atom": "H271", "bonds_angstrom": {"O266": 0.982}}, {"atom": "O216", "bonds_angstrom": {"Ga11": 1.851, "Al179": 2.018, "Zn47": 2.035}, "bond_angles_degrees": [91.1, 121.5, 147.4]}, {"atom": "O266", "bonds_angstrom": {"H271": 0.982, "Ga6": 1.986, "Zn59": 2.119}, "bond_angles_degrees": [95.2, 111.0, 127.3]}]}, "near_atoms_in_HSE06_angstrom": {"start": {"H271": [0.11, -0.41, 0.04], "O216": [-0.02, -0.83, 0.92], "O266": [-0.31, 1.15, -0.78], "Zn47": [-1.8, 0.46, 0.75], "O112": [2.33, -0.23, -0.39], "Al179": [2.14, -0.65, 1.3], "Zn59": [1.78, 1.56, -0.84], "Ga6": [-1.08, 0.58, -2.46], "Ga11": [0.17, -2.71, 0.89], "O62": [1.68, 0.82, 2.24], "O85": [-1.26, -1.28, -2.42], "Al192": [0.07, 1.0, 3.07], "Ga3": [-1.53, 2.8, -0.81], "O106": [1.97, -2.46, 1.17], "O226": [-1.64, 0.98, 2.66], "O268": [-2.41, 2.51, 0.76], "O103": [-2.53, 1.73, -2.03], "O138": [0.12, 3.75, -0.82], "O224": [0.15, 1.4, -3.53], "O215": [0.03, -0.65, 3.9], "O101": [-0.46, -3.23, 2.57], "Al164": [-1.19, -1.97, 3.66], "Al149": [5.3, -0.72, 1.14], "Ga12": [-3.53, 4.43, 0.57], "O82": [-5.06, -0.45, 3.56], "Al176": [-4.64, -0.4, 5.79]}, "top, those over 0.1 Å from the start": {"H271": [0.0, 0.0, 0.0], "O216": [-0.02, -0.71, 0.9], "O266": [-0.14, 1.01, -0.78], "Zn47": [-1.91, 0.32, 0.92], "O112": [2.45, -0.2, -0.38], "Ga11": [0.11, -2.58, 0.85], "O226": [-1.65, 0.98, 2.77], "O268": [-2.36, 2.38, 0.79], "O103": [-2.44, 1.71, -2.02]}, "end, those over 0.1 Å from the start": {"H271": [0.08, 0.18, -0.44], "O216": [-0.01, -0.76, 1.03], "O266": [-0.02, 0.98, -1.01], "Zn47": [-1.77, 0.24, 0.91], "O112": [2.43, -0.2, -0.35], "Al179": [1.99, -0.66, 1.28], "Zn59": [2.0, 1.58, -0.87], "Ga6": [-1.04, 0.55, -2.66], "Ga11": [0.07, -2.6, 0.87], "O106": [1.92, -2.49, 1.04], "O226": [-1.65, 0.95, 2.8], "O268": [-2.23, 2.28, 0.77], "O103": [-2.4, 1.71, -2.08], "O138": [0.07, 3.65, -0.84], "O224": [0.22, 1.43, -3.66], "Al149": [5.26, -0.73, 1.28], "Ga12": [-3.63, 4.52, 0.56], "O82": [-5.12, -0.45, 3.35], "Al176": [-4.66, -0.42, 5.89]}}, "run_times": ["r²SCAN relaxation in our DFT code (270 atoms): 71 s on 16 vCPUs (AMD EPYC).", "r²SCAN single point with a search for lower states in our DFT code, 4 runs (270 to 271 atoms): 123 to 135 s each on 16 vCPUs (AMD EPYC).", "sketches of the reaction's routes from a model of springs: 4 s on 2 vCPUs (AMD EPYC).", "searches for saddles and their ends with a learned potential, and not DFT (271 atoms): 12 s on one shared H100.", "r²SCAN single point in our DFT code, 2 runs (271 atoms): 37 to 40 s each on 16 vCPUs (AMD EPYC).", "r²SCAN relaxation of a reaction's end in our DFT code, 4 runs (271 atoms): 71 to 104 s each on 16 vCPUs (AMD EPYC).", "r²SCAN elastic band in our DFT code (271 atoms): 638 s on 16 vCPUs (AMD EPYC).", "HSE06 relaxation in our DFT code (270 atoms): 19 s on one H200.", "HSE06 single point with a search for lower states in our DFT code, 4 runs (270 to 271 atoms): 35 to 42 s each on one H200.", "HSE06 relaxation of a reaction's end in our DFT code (271 atoms): 619 s on 16 vCPUs (AMD EPYC).", "HSE06 relaxation of a reaction's end in our DFT code (271 atoms): 17 s on one H200.", "HSE06 elastic band in our DFT code (271 atoms): 78 s on one H200.", "HISS single point with a search for lower states in our DFT code, 2 runs (270 to 271 atoms): 60 to 63 s each on one H100.", "HISS single point with a search for lower states in our DFT code, 2 runs (271 atoms): 52 to 76 s each on one H200.", "r²SCAN displacements of hydrogen in our DFT code, 3 runs (271 atoms): 140 to 178 s each on 16 vCPUs (AMD EPYC)."]}